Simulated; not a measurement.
{"formula": "BaPtRhO6", "space_group": "P312", "property": "electric field gradients and quadrupole couplings", "method": {"name": "r²SCAN", "program": "dft", "known_error": "In our tests on 74 crystals, none a known magnet or with a U, 83 quadrupole couplings lay typically 10% from the measured ones, but small ones can be far off, and in four salts with nearly degenerate d orbitals Fe's Mössbauer splittings were mostly 1.6 to 3 times too large."}, "notes": ["The gradients are for atoms at rest. Vzz is the tensor's principal value of largest size. A coupling is the size of eQVzz/h, for the isotope's tabulated quadrupole moment Q (Stone, IAEA, INDC(NDS)-0833, 2021).", "Spin–orbit coupling is left out, which can move the gradients at and beside Pt. In our tests it moved some heavy elements' by next to nothing, and Bi's in Bi₂Se₃ by over half.", "The gradients are those of the magnetic state, whose order, uneven filling of the orbitals or slight distortion can give a site a gradient or an asymmetry that the structure's symmetry forbids. Where it makes a site's atoms differ, the largest is given. An NQR line leaves out the hyperfine field of that order, which would split it.", "The remaining notes are on the crystal's structure and ground state.", "The ground state's two gaps alone don't show whether spin–orbit coupling has inverted the bands.", "The magnetic orders were compared without spin–orbit coupling, which is strong on Rh, and can change which is lowest.", "r²SCAN can choose the wrong magnetic order, or give one to a crystal that really has none."], "caution": "Some of these results are doubtful; see the notes after them.", "values": {"sites": {"Ba": {"Vzz_1e21_V_per_m2": -12.4, "asymmetry": 0.0, "isotope": "137Ba", "quadrupole_coupling_size_MHz": 70.6, "highest_NQR_line_MHz": 35.3}, "Pt": {"Vzz_1e21_V_per_m2": null}, "Rh": {"Vzz_1e21_V_per_m2": 3.86, "asymmetry": 0.0}, "O": {"Vzz_1e21_V_per_m2": -7.28, "asymmetry": 0.98, "isotope": "17O", "quadrupole_coupling_size_MHz": 4.51, "highest_NQR_line_MHz": 1.2}}}, "structure": {"cell": {"a": 5.234, "c": 5.748}, "sites": [["Ba", "1a", 0, 0, 0], ["Pt", "1d", "1/3", "2/3", 0.5], ["Rh", "1f", "2/3", "1/3", 0.5], ["O", "6l", 0.3768, 0.004, 0.3139]], "relaxed_in": "r²SCAN", "starting_structure": "a calculated one from the Alexandria database"}, "ground_state": {"method": "r²SCAN", "program": "dft", "energy_above_hull_meV_per_atom": 53, "magnetic_order": "antiferromagnetic", "kind_of_order_is_decided_in_this_method": false}, "notes_on_the_results": {"notes": ["In 10²¹ V/m², Vzz comes out as +1.93 (asymmetry 0.00) at Pt. That isn't given as a value, since it's what is left of large parts that cancel, on which our codes have disagreed.", "By Löwdin's projections, O's p orbital along the axis of Vzz holds 1.72 electrons, and the two across it 1.56 each on average. These counts move charge from anions to cations, so they compare only between sites with like neighbours, and to about 0.03 electron. In our tests an imbalance of under 0.2 electron followed the gradient poorly.", "Where the asymmetry is near 1, Vzz's sign and axis say little.", "The remaining notes are on the crystal's structure and ground state.", "The magnetic order is undecided, since the lowest states are too close to rank with confidence.", "The Rh ions lie on a symmetry axis and, by a rough count from the net moment, may have their d level partly filled, and no run started from a Jahn–Teller distortion that alternates from ion to ion. So r²SCAN could have missed a gap that needs such a distortion, or an order of the orbitals or charges.", "Without a U, the gap in r²SCAN of a compound with moments on an open d shell can be several times too narrow."]}, "run_times": {"this_property": ["r²SCAN single point with electric field gradients, 2 runs (18 atoms, spin-polarised): 39 s (500 k-points) and 41 s (768 k-points) on 16 vCPUs (AMD EPYC).", "r²SCAN single point (18 atoms, 500 k-points, spin-polarised): 40 s on 16 vCPUs (AMD EPYC).", "Together these used 32 vCPU-minutes."]}}